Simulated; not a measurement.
{"film": "amorphous In–Zn oxide (In:Zn = 5:1)", "defect": "one added H", "series": "Added H atoms in amorphous In–Zn oxide (In:Zn = 5:1), from site to site", "method": "Plane-wave PAW DFT in our DFT code, at the one k-point (¼, ¼, ¼) and at the film's own fixed lattice. r²SCAN found the structures, with the middle of a smooth cutoff at 330 eV in the searches and then at 540 eV. HSE06, DD-PBE0 and HISS are single points at those structures, at 510 eV. DD-PBE0 has 1/ε∞ = 0.244 of exact exchange, by the film's calculated ε∞, and HISS is a double range-separated hybrid. An even number of electrons was relaxed without spin, and then tested for a lower magnetic state in r²SCAN, but in the hybrids only at saddles with a narrow gap. \"HSE06, relaxed\" is no single point, but has each structure converged again in HSE06. At each charge DFT relaxed starting structures about the site, and for a full shell that stayed there a learned potential proposed more. The lowest form at the site was taken, which needn't be the lowest in the cell. Where hops were searched, it then settled, step by step, into any lower minimum that it reaches with its electrons kept, either over less than 0.2 eV or, if that minimum is no hop away, by a way no higher than its lowest hop. Values are for the settled form unless they say otherwise. H was searched throughout one sphere, of radius 3.5 Å about an O, so its forms lie at different places. At +1 it's a hydroxyl. At −1 it was searched as H⁻ on metal, and separately as a hydroxyl beside two electrons that metals trap within 4.2 Å of the H, and a level takes the lower of those in each method unless it says otherwise. That second search mostly began by drawing two metals together as the O between them made way. It had no learned potential, hops or settling, so how fast its form arises is unknown, and charge 0 wasn't started from it. A hop moves an O or H by over 1.5 Å to another site, or changes what an H is bonded to. It keeps any trapped electrons at every minimum and saddle on its way, and in r²SCAN has a barrier back of at least 0.15 eV. Its barrier is r²SCAN's highest saddle over the start, with no zero-point energy or correction for images. Where it has several, those within 0.1 eV of that one were tested too, and some lower ones, as where its prefactor is large. Its rate adds the waiting time over any of them that lengthens the wait by a quarter or more in some method. An untested one may still be the slowest. A rate is along that one way, and counts no time in any minimum but the start. A hop's end may fall further. A single hop may be undone, so these aren't the activation energies of diffusion. Climbing-image nudged elastic bands (NEBs) ran towards the likeliest neighbouring minima. A saddle was sought at each hump, and any that converged was relaxed down both sides, until saddles, or NEBs with no hump, joined the two ends, or a few rounds had run. The lowest hops found are given, with each sort of end in turn. Rates are from harmonic transition-state theory with quantum modes and no thermal expansion, times Skodje and Truhlar's tunnelling factor for a parabolic barrier. A prefactor is one saddle's rate divided by exp(−barrier/kT), so it includes the zero-point energy, which the barrier leaves out. Every method's rate has r²SCAN's prefactor, in which any other mode within 15 cm⁻¹ of zero counts as 15. The modes are the whole cell's, at the lower cutoff. Structures and charges are r²SCAN's. In, Ga and Zn count as bonded to O within 2.65, 2.35 and 2.5 Å, and to H within 2.45, 2.2 and 2.25. A bond to O is broken or made if it passes that by 0.15 Å on both sides. Coordinates are in Å from the O, the vacant site, the H or the middle of two H.", "film's_making": "The film is modelled by 7 cubic, periodic and stoichiometric cells of 174 atoms, with no surface and no hydrogen of their own. A learned potential cooled each from a melt, at 30 K/ps from 1,900 to 700 K, at no pressure. Most compositions were cooled more slowly, but those like this one then tend to crystallise. 1 more of this film's cells was dropped for beginning to crystallise. r²SCAN relaxed the cells to zero pressure, though a cube keeps a shear stress of about 1 GPa, and aged them: it put a vacancy (neutral, and +2) or a proton at each O, or a hydride beside each metal atom, relaxed, undid that and relaxed again, and kept any form that was over 0.04 eV lower with no O–O or metal–metal bond. A wider search can still find lower ones. A sputtered or ALD film isn't made so, and its structure may differ.", "known_errors": "At 34 sites r²SCAN's search was repeated with twice the effort and another seed. Of their 50 lowest barriers, 37 stayed within 0.05 eV. The rest moved by a median of 24%, and three several-fold, mostly as the defect began in another form. At the full cutoff and with opposite finite differences, 12 hops' r²SCAN prefactors moved by 0.08 of a decade (root mean square; 20%), but the harmonic approximation itself wasn't tested. Converged again in cells eight times as large, in r²SCAN at the lower cutoff, 61 barriers moved by 0.10 eV (root mean square; 12% of their mean), and most where the defect rearranges the film widely. Nine more had saddles whose filled level lay over r²SCAN's conduction edge or within 0.3 eV of it, and at least four of those ionised. Even with their electrons kept at the defect, the nine fell by 25% on average (17% in HSE06 at those structures), and two by over 75%. At the same structures, 31 r²SCAN barriers differed in VASP by 0.05 eV (root mean square; 6%). Against the RPA at the same structures, 36 barriers of defects with H were on average 12% lower in r²SCAN, and 7 to 8% in HSE06 and DD-PBE0, while HISS's scattered by 12%. For 24 of bare vacancies, the root mean square difference was 5% in HSE06 and DD-PBE0, 10% in r²SCAN and 14% in HISS. ", "lab_check": "We found no measurement of single hops in a film, or of H⁻'s, so only H⁺'s long-range diffusion was tested. For H⁺ in crystalline In₂O₃, HSE06's diffusivity at 450 °C was 6 times the measured one, within our bar of 30 times, but its activation energy was 44% (0.21 eV) too high, which misses our bar of 25%. In amorphous InGaZnO₄, HSE06's diffusivity (a geometric mean of eight cells) was off from four measured ones by a factor of 12 (from the logarithms' root mean square), within the bar of 30, being about 12 times too low at 100 °C and 19 times too high at 400. Its activation energy was 54% (0.44 eV) over the slope through those four, which misses the bar of 25%, and the other methods' were 46 to 68% over. The search was widened after the first comparison, in which HSE06 had a factor of 14 and 61%. The four are from one study, by way of a later paper's figure, of films rich in H whose ratio we took to be 1:1:1, and don't lie on one line: deuterium's slope up to 200 °C is 0.89 eV, and H's from 300 °C is 1.29. In crystalline ZnO, where we set no bar as measured slopes disagree, HSE06's diffusivity at 300 °C was about 85 times two measured ones, which traps may lower. Models of films' anneals and transistors' drift that were built on like calculations have missed their tests against measurements.", "cell": {"atoms": "In60 Zn12 O102", "side_Å": 13.26, "film's_density_g/cm³": 6.63}, "site": "cell 7, site 167, an O that was chosen at random, apart from its cell's others", "charges": [{"charge": "+1", "start": {"hydrogen_is": "a hydroxyl", "hydrogen": [{"nearest_O_Å": 0.993, "next_O_Å": 1.79, "between_those_O_Å": 2.75, "nearest_O's_metals": "In at 2.12 Å (5 O), In at 2.21 Å (6 O)", "Bader_charge_e": 0.62}]}, "search": "14 relaxations at neighbouring places, 29 NEBs and 43 saddles", "hops": [{"hop": "the proton moves to another O", "saddles_on_the_way": 1, "H_moves_Å": [0.8], "film's_change": {"furthest_move": "O by 0.51 Å", "move_over_0.5_Å": "1 O", "bonds_made": "1 In–O"}, "saddle": {"its_unstable_mode_moves_most": "H", "hydrogen": [{"nearest_O_Å": 1.144, "next_O_Å": 1.34, "between_those_O_Å": 2.47, "nearest_O's_metals": "In at 2.10 Å (5 O), In at 2.23 Å (6 O), In at 2.32 Å (6 O)", "Bader_charge_e": 0.62}], "atoms_within_3.5_Å_of_the_moving_H_xyz": "H 0.00 0.00 0.00; O 0.61 -0.85 0.47; O -0.59 1.15 -0.37; In 1.92 0.38 1.55; In -1.10 -1.89 1.63; O -2.17 -1.71 -0.23; In 0.98 2.24 -1.37; In -1.21 2.13 1.35; O -1.52 0.16 2.35; O 2.62 1.37 -0.23; In 1.48 -2.57 -0.65; O 0.62 1.84 2.51; O 0.16 -2.26 -2.25; In -3.29 -0.03 -0.48", "imaginary_wavenumber_cm⁻¹": 578}, "end": {"hydrogen_is": "a hydroxyl", "hydrogen": [{"nearest_O_Å": 0.978, "next_O_Å": 2.26, "between_those_O_Å": 3.14, "nearest_O's_metals": "In at 2.12 Å (5 O), In at 2.27 Å (6 O), In at 2.41 Å (6 O)", "Bader_charge_e": 0.61}]}, "end_over_the_start_eV": {"r²SCAN": 0.08, "HSE06": 0.09, "DD-PBE0": 0.09, "HISS": 0.08, "HSE06, relaxed": 0.11}, "barrier_eV": {"r²SCAN": 0.29, "HSE06": 0.33, "DD-PBE0": 0.33, "HISS": 0.42, "HSE06, relaxed": 0.34}, "barrier's_range_across_methods": {"eV": 0.13, "percent_of_their_mean": 39}, "repeats": [{"method": "Exact exchange with RPA correlation in our DFT code, on r²SCAN's orbitals, with a screening cutoff of 200 eV and at the same k-point and structures. The program warns of so coarse a mesh, but in one InGaZnO₄ cell a 2×2×2 one moved a level and two barriers by under 0.01 eV (about 1% of a barrier).", "barrier_eV": 0.37}], "zero-point_change_eV": -0.12, "rates": {"100 °C": {"prefactor_THz": 270.0, "log10_of_the_rate_per_second": {"r²SCAN": 10.6, "HSE06": 10.0, "DD-PBE0": 10.0, "HISS": 8.8, "HSE06, relaxed": 9.9}, "range_in_decades": 1.8, "H's_rate_over_D's": 3.2}, "250 °C": {"prefactor_THz": 99.0, "log10_of_the_rate_per_second": {"r²SCAN": 11.2, "HSE06": 10.8, "DD-PBE0": 10.8, "HISS": 9.9, "HSE06, relaxed": 10.7}, "range_in_decades": 1.3, "H's_rate_over_D's": 2.3}, "400 °C": {"prefactor_THz": 58.0, "log10_of_the_rate_per_second": {"r²SCAN": 11.6, "HSE06": 11.3, "DD-PBE0": 11.3, "HISS": 10.6, "HSE06, relaxed": 11.2}, "range_in_decades": 1.0, "H's_rate_over_D's": 1.9}}}, {"hop": "the proton moves to another O", "saddles_on_the_way": 1, "H_moves_Å": [1.32], "film's_change": {"furthest_move": "O by 0.60 Å", "move_over_0.5_Å": "1 O", "bonds_made": "1 In–O"}, "saddle": {"its_unstable_mode_moves_most": "H", "hydrogen": [{"nearest_O_Å": 1.239, "next_O_Å": 1.27, "between_those_O_Å": 2.49, "nearest_O's_metals": "In at 2.08 Å (4 O), In at 2.26 Å (5 O), In at 2.32 Å (6 O)", "Bader_charge_e": 0.61}], "atoms_within_3.5_Å_of_the_moving_H_xyz": "H 0.00 0.00 0.00; O -0.57 -1.09 0.09; O 0.29 1.24 -0.03; In -2.40 -0.10 -0.05; O 2.01 -1.16 1.21; In 0.10 2.08 1.89; In 0.22 -1.88 2.13; O -0.31 0.13 2.88; O -2.11 1.03 -1.71; In -0.59 -2.55 -1.64; In 2.21 2.07 -0.80; O -2.57 1.34 1.48; In -1.02 2.69 -1.57; O 1.42 -2.48 -1.70", "imaginary_wavenumber_cm⁻¹": 1176}, "end": {"hydrogen_is": "a hydroxyl", "hydrogen": [{"nearest_O_Å": 0.981, "next_O_Å": 2.11, "between_those_O_Å": 2.76, "nearest_O's_metals": "In at 2.11 Å (4 O), In at 2.31 Å (5 O), In at 2.38 Å (6 O)", "Bader_charge_e": 0.61}]}, "end_over_the_start_eV": {"r²SCAN": 0.12, "HSE06": 0.11, "DD-PBE0": 0.11, "HISS": 0.07, "HSE06, relaxed": 0.12}, "barrier_eV": {"r²SCAN": 0.51, "HSE06": 0.54, "DD-PBE0": 0.54, "HISS": 0.6, "HSE06, relaxed": 0.54}, "barrier's_range_across_methods": {"eV": 0.09, "percent_of_their_mean": 17}, "zero-point_change_eV": -0.12, "rates": {"100 °C": {"prefactor_THz": 420.0, "log10_of_the_rate_per_second": {"r²SCAN": 7.7, "HSE06": 7.3, "DD-PBE0": 7.3, "HISS": 6.5, "HSE06, relaxed": 7.3}, "range_in_decades": 1.2, "H's_rate_over_D's": 6.0}, "250 °C": {"prefactor_THz": 96.0, "log10_of_the_rate_per_second": {"r²SCAN": 9.0, "HSE06": 8.8, "DD-PBE0": 8.7, "HISS": 8.2, "HSE06, relaxed": 8.8}, "range_in_decades": 0.9, "H's_rate_over_D's": 3.2}, "400 °C": {"prefactor_THz": 48.0, "log10_of_the_rate_per_second": {"r²SCAN": 9.8, "HSE06": 9.6, "DD-PBE0": 9.6, "HISS": 9.2, "HSE06, relaxed": 9.6}, "range_in_decades": 0.7, "H's_rate_over_D's": 2.4}}}, {"hop": "the proton moves to another O", "saddles_on_the_way": 2, "H_moves_Å": [3.9], "film's_change": {"furthest_move": "O by 0.72 Å", "move_over_0.5_Å": "1 O", "bonds_broken": "1 In–O", "bonds_made": "3 In–O"}, "saddle": {"its_unstable_mode_moves_most": "H", "hydrogen": [{"nearest_O_Å": 1.194, "next_O_Å": 1.23, "between_those_O_Å": 2.4, "nearest_O's_metals": "In at 2.04 Å (5 O), In at 2.17 Å (5 O), In at 2.56 Å (6 O)", "Bader_charge_e": 0.59}], "atoms_within_3.5_Å_of_the_moving_H_xyz": "H 0.00 0.00 0.00; O 1.03 0.09 -0.60; O -1.05 -0.39 0.49; In -0.56 -1.85 -1.11; In 2.01 0.65 1.09; Zn -2.46 0.88 -0.11; Zn -0.63 -1.53 2.15; In 0.51 1.14 -2.43; O 1.41 -1.44 1.94; O -0.33 -0.67 -2.74; O 0.76 2.28 1.72; O 0.30 2.91 -1.28; O -2.34 1.50 -1.88", "imaginary_wavenumber_cm⁻¹": 682}, "end": {"hydrogen_is": "a hydroxyl", "hydrogen": [{"nearest_O_Å": 0.972, "next_O_Å": 2.11, "between_those_O_Å": 3.08, "nearest_O's_metals": "Zn at 2.10 Å (4 O), In at 2.25 Å (5 O), Zn at 2.27 Å (5 O)", "Bader_charge_e": 0.56}]}, "end_over_the_start_eV": {"r²SCAN": 0.65, "HSE06": 0.66, "DD-PBE0": 0.67, "HISS": 0.67, "HSE06, relaxed": 0.67}, "barrier_eV": {"r²SCAN": 1.06, "HSE06": 1.01, "DD-PBE0": 1.02, "HISS": 1.0, "HSE06, relaxed": 0.95}, "barrier's_range_across_methods": {"eV": 0.11, "percent_of_their_mean": 11}, "zero-point_change_eV": -0.07, "other_saddles_that_slow_it": [{"over_r²SCAN's_highest_eV": {"r²SCAN": -0.01, "HSE06": -0.02, "DD-PBE0": -0.02, "HISS": -0.06}, "imaginary_wavenumber_cm⁻¹": 191, "zero-point_change_eV": 0.02, "prefactor_THz": {"100 °C": 0.91, "250 °C": 1.0, "400 °C": 1.1}}], "rates": {"100 °C": {"prefactor_THz": 29.0, "log10_of_the_rate_per_second": {"r²SCAN": -2.3, "HSE06": -1.5, "DD-PBE0": -1.6, "HISS": -0.8, "HSE06, relaxed": -0.6}, "range_in_decades": 1.7, "H's_rate_over_D's": 1.2}, "250 °C": {"prefactor_THz": 14.0, "log10_of_the_rate_per_second": {"r²SCAN": 1.9, "HSE06": 2.4, "DD-PBE0": 2.3, "HISS": 2.9, "HSE06, relaxed": 3.0}, "range_in_decades": 1.2, "H's_rate_over_D's": 1.2}, "400 °C": {"prefactor_THz": 9.7, "log10_of_the_rate_per_second": {"r²SCAN": 4.1, "HSE06": 4.5, "DD-PBE0": 4.5, "HISS": 4.9, "HSE06, relaxed": 5.0}, "range_in_decades": 0.9, "H's_rate_over_D's": 1.2}}, "notes": ["Its rates, and H's over D's (in r²SCAN), count the other saddle given too, while the barrier and the prefactor beside them are those of r²SCAN's highest alone. A height over it is from single points at both saddles, as the search left them, with spin tested only at a narrow gap. Relaxed HSE06 takes HSE06's."]}]}, {"charge": "−1", "start": {"hydrogen_is": "H on metal", "hydrogen": [{"nearest_O_Å": 2.443, "its_metals": "In at 1.86 Å (5 O), In at 2.03 Å (5 O)", "Bader_charge_e": -0.43}]}, "search": "22 relaxations at neighbouring places, 13 NEBs and 20 saddles", "ionising": "It can give electrons to the conduction band, as it becomes a hydroxyl. In r²SCAN the lowest such way found has its top 0.51 eV over the start. That is only an upper bound, and has no rate, since the band lies well over its true edge at this k-point. That way is lower than any hop that was found at this charge, so in r²SCAN it would probably ionise first.", "hops": [{"hop": "H moves among the metals", "saddles_on_the_way": 2, "H_moves_Å": [3.78], "film's_change": {"furthest_move": "O by 1.33 Å", "move_over_0.5_Å": "9 O and 2 Zn", "bonds_broken": "5 In–O and 3 Zn–O", "bonds_made": "5 In–O and 3 Zn–O"}, "saddle": {"its_unstable_mode_moves_most": "H", "hydrogen": [{"nearest_O_Å": 2.11, "its_metals": "In at 1.71 Å (4 O)", "Bader_charge_e": -0.28}], "atoms_within_3.5_Å_of_the_moving_H_xyz": "H 0.00 0.00 0.00; In 0.00 1.24 -1.18; O 1.71 -0.29 1.20; O -2.19 1.15 -0.25; O 1.51 -0.96 -1.92; O -1.46 -1.22 1.95; In 0.54 -1.51 2.29; In -2.12 0.79 1.83; In 2.58 -1.58 -0.28; O -0.46 3.18 -0.25; O 1.26 -2.92 0.76; O 1.88 1.87 -2.02; Zn 0.24 -2.21 -2.54; O -1.02 1.44 -2.96", "imaginary_wavenumber_cm⁻¹": 239}, "end": {"hydrogen_is": "H on metal", "hydrogen": [{"nearest_O_Å": 2.637, "its_metals": "Zn at 1.67 Å (3 O), In at 2.04 Å (5 O)", "Bader_charge_e": -0.45}]}, "end_over_the_start_eV": {"r²SCAN": 0.03, "HSE06": 0.0, "DD-PBE0": 0.0, "HISS": -0.04, "HSE06, relaxed": 0.02}, "barrier_eV": {"r²SCAN": 0.98, "HSE06": 0.75, "DD-PBE0": 0.76, "HISS": 0.49, "HSE06, relaxed": 0.75}, "barrier's_range_across_methods": {"eV": 0.49, "percent_of_their_mean": 65}, "zero-point_change_eV": 0.07, "rates": {"100 °C": {"prefactor_THz": 0.29, "log10_of_the_rate_per_second": {"HSE06": 1.4, "DD-PBE0": 1.2, "HISS": 4.8, "HSE06, relaxed": 1.3}, "range_in_decades": 3.6, "H's_rate_over_D's": 1.2}, "250 °C": {"prefactor_THz": 0.44, "log10_of_the_rate_per_second": {"HSE06": 4.5, "DD-PBE0": 4.3, "HISS": 6.9, "HSE06, relaxed": 4.4}, "range_in_decades": 2.6, "H's_rate_over_D's": 1.2}, "400 °C": {"prefactor_THz": 0.53, "log10_of_the_rate_per_second": {"HSE06": 6.1, "DD-PBE0": 6.0, "HISS": 8.0, "HSE06, relaxed": 6.1}, "range_in_decades": 2.0, "H's_rate_over_D's": 1.2}}, "notes": ["At the saddle, in r²SCAN, the highest filled level lies over the conduction edge or within 0.3 eV of it, so in a larger cell the band may take its electrons."]}]}], "note_on_the_runs": "A run of rough relaxations has up to four, with the time of all and the steps of the longest.", "run_times": ["rough r²SCAN relaxations of a search, in our DFT code, 10 runs (175 atoms): 167 to 640 s each on 8 vCPUs (AMD EPYC).", "rough r²SCAN bands, with their saddles and descents, in our DFT code, 42 runs (175 atoms): 154 to 2,372 s each on 8 vCPUs (AMD EPYC).", "r²SCAN saddle search and single point, in our DFT code, 5 runs (175 atoms): 210 to 411 s each on 8 vCPUs (AMD EPYC, Intel Xeon).", "single points in HSE06, DD-PBE0, HISS, with the search for lower states, in our DFT code, 8 runs (175 atoms): 37 to 98 s each on one H200.", "HSE06 saddle search and single point, in our DFT code, 4 runs (175 atoms): 30 to 46 s each on one H200.", "r²SCAN relaxation and single point, in our DFT code, 4 runs (175 atoms): 164 to 241 s each on 8 vCPUs (AMD EPYC).", "HSE06 relaxation and single point, in our DFT code, 4 runs (175 atoms): 20 to 26 s each on one H200.", "the whole cell's rough r²SCAN force constants, by finite differences, in our DFT code, 6 runs (175 atoms): 171 to 223 s each on one H200.", "single point with r²SCAN, then the RPA, in our DFT code, 3 runs (175 atoms): 103 s each on one H200.", "the whole cell's rough r²SCAN force constants, by finite differences, in our DFT code (175 atoms): 199 s on one H100.", "single points in r²SCAN, HSE06, DD-PBE0, HISS, with the search for lower states, in our DFT code, 2 runs (175 atoms): 43 to 50 s each on one H100."]}